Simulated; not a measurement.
{"formula": "Ba3AuO", "space_group": "C2/m", "property": "Bader charges", "method": {"name": "r²SCAN+rVV10, with Bader's analysis of the density", "program": "our DFT code", "known_error": "In our tests on over 100 crystals, our DFT code's and VASP's mean charges of an element differed by 0.01 e in the median, and by about 0.3 e at most, in perchlorates, where our DFT code's match a calculation with all the electrons."}, "notes": ["Sites are numbered by element in the order of the structure's list, and are given only where an element's atoms differ by 0.05 e or more.", "A Bader charge is not an oxidation state: in a salt it's usually smaller, and in an alloy it also counts how the atoms share the space.", "Our own script averages the atoms' charges, and gives any maximum of the density on a bond between two like atoms of a non-metal or metalloid to those atoms.", "Electrons between the atoms, as in an electride, count as an atom's unless the density has a maximum there.", "The values leave out spin–orbit coupling."], "structure": {"cell": {"a": 14.302, "b": 10.666, "c": 4.648, "beta": 90.86}, "sites": [["Ba", "4i", 0.1081, 0, 0.7873], ["Ba", "8j", 0.1192, 0.3118, 0.2208], ["Au", "4i", 0.2775, 0, 0.2583], ["O", "4g", 0, 0.1642, 0]], "relaxed_in": "r²SCAN+rVV10", "starting_structure": "a calculated one from the Alexandria database"}, "values": {"mean_charges_e": {"Ba": 1.12, "Au": -1.87, "O": -1.49}, "charges_of_unlike_sites_e": {"Ba1": 1.23, "Ba2": 1.07}, "mean_basin_volumes_Å3": {"Ba": 34.8, "Au": 52.9, "O": 20.0}}, "ground_state": {"method": "r²SCAN+rVV10", "program": "our DFT code", "energy_above_hull_meV_per_atom": 111, "magnetic_order": "none"}, "run_times": {"this_property": ["Our DFT code, r²SCAN+rVV10 single point with Bader charges (10 atoms, 288 k-points): 36 s on 16 vCPUs (Intel Xeon)."]}}